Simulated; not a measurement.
{"formula": "FeNi3Zn2", "space_group": "P4/mmm", "property": "relaxed structure and formation energy", "method": {"name": "r²SCAN", "program": "dft", "known_error": "On magnetic metals in our tests, it missed measured formation enthalpies by 0.08 eV per atom and volumes by 2% on average. Its competing phases and elements may have used any of our builds. Put on one zero, their energies agreed within 0.13 meV per atom in nine of ten, but about one magnetic run in fifty ended in another state."}, "notes": ["A learned potential took the relaxation's first steps, and DFT finished it. No distortion of lower symmetry was looked for, except any that an order of spins or orbitals brings, so the crystal may be unstable against one.", "The hull is built from a list of measured and predicted phases of these elements, in the same method. Most of those were relaxed by a learned potential and then loosely by DFT, which in a few left the potential's cell as it was.", "In our tests the cohesive energies of 22 transition metals missed by 0.4 eV per atom on average, and a compound carries its elements' errors in proportion.", "The states at the Fermi level are averaged over about 0.1 eV.", "A label such as Ni1 counts that element's sites, in the structure's order.", "The formation energy is relative to ferromagnetic bcc Fe, ferromagnetic fcc Ni and hcp Zn.", "Our list of phases has no other structure of this formula, so none was compared.", "r²SCAN puts the magnetic metals Cr, Fe and Co too low in energy beside many of their compounds, so one that has been made can seem unstable, most of all where that element is among its competing phases. In our tests, the formation energies of CoSb, Co₂P, Zr₂Co, HfCo₂, FeGe, FeSi and Cr₃Si lay about 0.1 to 0.2 eV per atom above measured ones, but those of Pt's alloys with Cr or Fe (CrPt₃, FePt, FePt₃ and Fe₃Pt) lay about as far below.", "r²SCAN can give a metal moments that are too large, or that the real one lacks, and can choose the wrong order."], "caution": "Some of these results are doubtful; see the notes after them.", "values": {"formation_energy_eV_per_atom": -0.181, "energy_above_hull_meV_per_atom": 23, "cohesive_energy_eV_per_atom": 3.78, "band_gap_eV": 0.0, "states_at_fermi_level_per_eV_per_atom": 0.54, "unenhanced_sommerfeld_coefficient_mJ_per_K2_per_mol_of_atoms": 1.28, "density_g_per_cm3": 8.73, "volume_Å3_per_atom": 11.5, "magnetic_order": "antiferromagnetic", "kind_of_order_is_decided_in_this_method": false, "net_moment_μB_per_formula_unit": 0.0, "dimensions_of_bonding": 3, "is_polar": false, "nearest_neighbours_Å": {"Fe–Ni": 2.48, "Ni–Zn": 2.49}, "neighbours": {"Fe": "8 Ni at 2.48 Å and 4 Fe at 2.63 Å [cuboctahedron]", "Ni1": "8 Zn at 2.49 Å and 4 Ni at 2.63 Å [cuboctahedron]", "Ni2": "4 Fe at 2.48 Å, 4 Zn at 2.52 Å and 4 Ni at 2.63 Å [cuboctahedron]", "Zn": "8 Ni (4 at 2.49 and 4 at 2.52 Å) and 4 Zn at 2.63 Å [cuboctahedron]"}, "shortest_distances_of_other_pairs_Å": {"Fe–Zn": 3.33}, "lowest_mixture_of_other_formulas": [{"formula": "NiZn", "space_group": "P4/mmm", "share_of_atoms": 0.667, "formation_energy_eV_per_atom": -0.254, "structure_is_from": "the Materials Project"}, {"formula": "FeNi", "space_group": "P4/mmm", "share_of_atoms": 0.333, "formation_energy_eV_per_atom": -0.105, "structure_is_from": "the Materials Project"}], "energy_above_that_mixture_meV_per_atom": 23}, "structure": {"cell": {"a": 2.629, "c": 9.979}, "sites": [["Fe", "1a", 0, 0, 0], ["Ni", "1d", 0.5, 0.5, 0.5], ["Ni", "2h", 0.5, 0.5, 0.164], ["Zn", "2g", 0, 0, 0.334]], "relaxed_in": "r²SCAN", "before_relaxation": {"source": "a calculated one from the Alexandria database", "space_group": "P4/mmm", "cell": {"a": 2.643, "c": 10.182}, "sites": [["Fe", "1a", 0, 0, 0], ["Ni", "1d", 0.5, 0.5, 0.5], ["Ni", "2h", 0.5, 0.5, 0.1623], ["Zn", "2g", 0, 0, 0.3327]]}}, "notes_on_the_results": {"notes": ["The relaxed crystal is itself among the listed phases, one from Alexandria.", "The magnetic order is undecided, since the lowest states are too close to rank with confidence."]}, "run_times": {"relaxation_and_ground_state": ["The learned potential PET-OMat, first guess at the structure, which DFT may not use (6 atoms): 8 s on 4 vCPUs (AMD EPYC).", "r²SCAN single point, 14 runs: from 8 s (6 atoms, 144 k-points, spin-polarised) to 30 s (12 atoms, 338 k-points, spin-polarised, light settings) on 4 vCPUs (AMD EPYC), summing to 3.7 min.", "r²SCAN single point, 7 runs (spin-polarised): from 10 s (12 atoms, 392 k-points, light settings) to 50 s (24 atoms, 320 k-points) on 16 vCPUs (AMD EPYC), summing to 2.9 min.", "r²SCAN relaxation, 2 runs (spin-polarised): 10 s (6 atoms, 588 k-points, 5 steps) and 78 s (24 atoms, 150 k-points, 7 steps) on 16 vCPUs (AMD EPYC).", "r²SCAN single point with band energies (12 atoms, 676 k-points, bands at 184 k-points, spin-polarised): 18 s on 16 vCPUs (AMD EPYC).", "Together these used 89 vCPU-minutes."]}}